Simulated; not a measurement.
{"formula": "Sc5Ru4Al", "space_group": "P4/mmm", "property": "orbital make-up of the electronic states", "method": {"name": "r²SCAN, with Löwdin's projections of the states", "program": "our DFT code", "known_error": "In our tests on 61 crystals, our DFT code and VASP agreed within 0.05 eV on a centre and 1 point on a share nine times in ten, but another choice of orbitals often changes a share by 10 to 60% of itself, and typically moves a centre by 0.1 eV, or by 0.3 for an early metal's d and 0.7 for a metal's p."}, "notes": ["Our DFT code projects the states on free atoms' orbitals, made orthogonal by Löwdin's method, and our own script averages over energy, so counts and shares are approximate.", "A shell's centre is the mean energy of the middle 80% of its filled states, over all its element's atoms, and its marks are the means around their 10% and 90% points. Its count includes its share of the bonds, so a formally empty shell has one too.", "Energies are from the Fermi level, and states are counted down to −12 eV, or −17 for Sc 3d and Al 3p. A shell may have gaps between its marks, so its centre is a mean and needn't be a level. Weight in a distant band can pull a mark far out, and the centre too.", "Densities of states are of both spins, and are converged to about 5%, except beside narrow peaks and in dips. Those at the Fermi level are averaged over about 0.1 eV, so beside a steep edge they take in its tail.", "The rest of the states lies in shells that aren't named, such as most elements' outer s, or in no orbital, as between the atoms. Most metals' empty p shells aren't projected on, so their neighbours' counts and shares take in part of that weight.", "The d shell of Sc is wide enough to take in part of the neighbours' states, so its weight in the filled states and at the Fermi level can be too high."], "values": {"filled_shells": {"Sc 3d": {"electrons_per_atom": 1.8, "centre_eV": -1.8, "lower_mark_eV": -3.3, "upper_mark_eV": -0.4}, "Ru 4d": {"electrons_per_atom": 7.5, "centre_eV": -1.73, "lower_mark_eV": -3.0, "upper_mark_eV": -0.6}, "Al 3p": {"electrons_per_atom": 2.4, "centre_eV": -2.25, "lower_mark_eV": -5.3, "upper_mark_eV": -0.5}}, "states_at_the_fermi_level_per_eV_per_atom": 0.54, "mean_states_per_eV_per_atom_in_ranges_from_the_fermi_level": {"−1.5 to 0 eV": 1.25, "−0.3 to 0 eV": 0.79, "0 to 0.3 eV": 0.48, "0 to 1.5 eV": 0.31}, "shares_at_the_fermi_level_percent": {"Sc 3d": 41, "Ru 4d": 30, "Al 3p": 7, "the rest": 22}, "states_at_the_fermi_level_per_eV_per_atom_of_its_element": {"Sc 3d": 0.45, "Ru 4d": 0.41, "Al 3p": 0.39}}, "structure": {"cell": {"a": 3.23, "c": 16.251}, "sites": [["Sc", "1a", 0, 0, 0], ["Sc", "2g", 0, 0, 0.1939], ["Sc", "2g", 0, 0, 0.3846], ["Ru", "2h", 0.5, 0.5, 0.0989], ["Ru", "2h", 0.5, 0.5, 0.297], ["Al", "1d", 0.5, 0.5, 0.5]], "relaxed_in": "r²SCAN", "starting_structure": "a calculated one from the Alexandria database"}, "ground_state": {"method": "r²SCAN", "program": "our DFT code", "energy_above_hull_meV_per_atom": 21, "magnetic_order": "none"}, "notes_on_the_results": {"notes": ["Within 1.5 eV of the Fermi level the density of states, per eV and atom and averaged over about 0.1 eV, is highest (1.80) at the lower end of that range. Within 1.5 eV of the Fermi level it is lowest (0.16) at +1.10 eV."]}, "run_times": {"this_property": ["Our DFT code, r²SCAN single point with density of states (10 atoms, 363 k-points, 1,600-point k-mesh for the density of states): 17 s on 16 vCPUs (AMD EPYC)."]}}